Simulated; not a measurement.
{"formula": "YAu2Te3", "space_group": "C2/m", "property": "Bader charges", "method": {"name": "r²SCAN+rVV10, with Bader's analysis of the density", "program": "our DFT code", "known_error": "In our tests on over 100 crystals, our DFT code's and VASP's mean charges of an element differed by 0.01 e in the median, and by about 0.3 e at most, in perchlorates, where our DFT code's match a calculation with all the electrons."}, "notes": ["Sites are numbered by element in the order of the structure's list, and are given only where an element's atoms differ by 0.05 e or more.", "A Bader charge is not an oxidation state: in a salt it's usually smaller, and in an alloy it also counts how the atoms share the space.", "Our own script averages the atoms' charges, and gives any maximum of the density on a bond between two like atoms of a non-metal or metalloid to those atoms.", "Electrons between the atoms, as in an electride, count as an atom's unless the density has a maximum there.", "The values leave out spin–orbit coupling."], "structure": {"cell": {"a": 21.778, "b": 4.166, "c": 7.618, "beta": 97.51}, "sites": [["Y", "4i", 0.1493, 0, 0.0419], ["Au", "4i", 0.2036, 0, 0.4416], ["Au", "4i", 0.4505, 0, 0.8537], ["Te", "4i", 0.0802, 0, 0.3754], ["Te", "4i", 0.2519, 0, 0.7914], ["Te", "4i", 0.4195, 0, 0.1954]], "relaxed_in": "r²SCAN+rVV10", "starting_structure": "a calculated one from the Alexandria database"}, "values": {"mean_charges_e": {"Y": 1.8, "Au": -0.34, "Te": -0.37}, "charges_of_unlike_sites_e": {"Au1": -0.26, "Au2": -0.42, "Te1": 0.03, "Te2": -0.61, "Te3": -0.54}, "mean_basin_volumes_Å3": {"Y": 15.5, "Au": 25.1, "Te": 35.2}}, "ground_state": {"method": "r²SCAN+rVV10", "program": "our DFT code", "energy_above_hull_meV_per_atom": 95, "magnetic_order": "none"}, "run_times": {"this_property": ["Our DFT code, r²SCAN+rVV10 single point with Bader charges (12 atoms, 288 k-points): 19 s on 16 vCPUs (AMD EPYC)."]}}